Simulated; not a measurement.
{"formula": "Pa3P4", "space_group": "I-43d", "property": "plasma frequency and Fermi velocity", "method": {"name": "r²SCAN", "program": "The DFT code and BoltzTraP2 26.3.1", "known_error": "In our tests on 28 metals, its plasma frequencies missed the measured ones by 13% in the median and were mostly too high, most of all in the magnets Fe and FeSn, at 1.7 and 2.6 times the measured."}, "notes": ["BoltzTraP2 interpolated the bands from 35 irreducible k-points. The sums over the Fermi surface are at 300 K, without spin–orbit coupling. The plasma frequency is Drude's, unscreened. All electrons are taken to have one mean free path λ, which isn't calculated. Correlations that make electrons heavier are left out.", "In reality an actinide's 5f bands are much changed by spin–orbit coupling and by correlation, which are left out, so these figures are only a rough guide wherever those bands reach the Fermi level.", "The remaining notes are on the crystal's structure and ground state.", "Few compounds of Pa have been made, so a missing competing phase is likelier than usual.", "DFT can miss strong correlation in the 5f bands of protactinium, so the real states at the Fermi level may be quite different."], "structure": {"cell": {"a": 8.293}, "sites": [["Pa", "12a", 0.375, 0, 0.25], ["P", "16c", 0.0788, 0.0788, 0.0788]], "relaxed_in": "r²SCAN", "starting_structure": "a measured one from the Crystallography Open Database"}, "values": {"plasma_frequency_eV": 2.29, "rms_fermi_velocity_1e5_m_per_s": 1.67, "resistivity_times_mean_free_path_1e-16_ohm_m2": 18.1}, "ground_state": {"method": "r²SCAN", "program": "dft", "energy_above_hull_meV_per_atom": 0, "magnetic_order": "none"}, "notes_on_the_results": {"notes": ["On their own k-mesh, these sums have 1.48 states per eV and atom at the Fermi level."]}, "run_times": {"this_property": ["r²SCAN single point with band energies, 2 runs (14 atoms, 6×6×6 k-mesh): 79 s (bands at 20 k-points) and 94 s (bands at 35 k-points) on 4 vCPUs (Intel Xeon).", "r²SCAN single point with band energies (14 atoms, 6×6×6 k-mesh, bands at 320 k-points): 65 s on 16 vCPUs (AMD EPYC).", "BoltzTraP2, band interpolation and Boltzmann transport, 2 runs (14 atoms, 12 bands): 7 s (20 irreducible k-points) and 7 s (35 irreducible k-points) on 4 vCPUs (AMD EPYC).", "Together these used 30 vCPU-minutes."]}}